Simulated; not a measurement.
{"formula": "ZnSn2O5", "space_group": "Cmcm", "property": "point defect", "of": {"defect": "interstitial Zn"}, "method": {"name": "r²SCAN supercell at one k-point, searched from several starting structures in PBEsol, relaxed in VASP, given its energies by single points in our DFT code, corrected for its size, and set against HSE06's band edges", "program": "VASP 6.6.1 for the supercells' structures, with our DFT code for their energies, our DFT code for the band edges and the permittivity, and pydefect 0.10.1 for the correction", "known_error": "This sort of defect wasn't checked systematically, but donors' levels deeper than 0.1 eV were 0.4 eV from measured ones on average, and anion vacancies' 0.6 eV; formation energies were 0.5 eV off for Schottky and Frenkel pairs, nearly all in halides, and a like calculation of neutral oxygen vacancies was 0.8 eV off. All those tests but the oxygen vacancies' had VASP's energies for the supercells, and not our DFT code's. The cells weren't relaxed again in our DFT code, which would usually change the energies only slightly."}, "notes": ["Charges from +2 to 0 were calculated, in a supercell of 80 atoms whose images lie 10.3 Å apart. There, at one mean-value k-point, away from Γ, VASP relaxed six defect structures with PBEsol, and then, with r²SCAN, the best at each charge that the defect held. A relaxation stops, often at its first step in the second functional, once it is predicted to gain under 4 meV more in the first or 8 meV in the second, and that gain is counted. One that runs out of steps may have up to 50 meV left. The size correction (after Kumagai and Oba) uses a static permittivity of 9.2 to 15.7 by axis.", "Only its likeliest places were calculated, so a lower one may have been missed. Only the nearest neighbours are listed, so longer bonds may be left out. HSE06 often makes so wide a gap too narrow, by a few tenths of an eV or, in the widest, by over 2 eV, so levels may lie further from one edge or both than is given, and one just inside the true gap may be missed. The edges' error also passes into the formation energies of charged states, and of those with a shallow or localised carrier.", "The remaining notes are on the crystal's structure and ground state.", "The gap of an oxide of Zn, Cd, In or tetravalent Sn in r²SCAN is often half the real one."], "caution": "Some of these results are doubtful; see the notes after them.", "values": {"host_band_gap_eV": 2.74, "stable_charges": [2, 1, 0], "further_charges_may_be_stable": true, "transition_levels": [{"charges": "+2/+1", "above_valence_band_eV": 2.65, "below_conduction_band_eV": 0.09, "kind": "shallow donor"}, {"charges": "+1/0", "above_valence_band_eV": 2.72, "below_conduction_band_eV": 0.02, "kind": "shallow donor"}], "formation_energy_with_fermi_level_at_valence_band_top_eV": {"+2": -4.63, "+1": -1.98, "0": 0.74}, "formation_energy_with_fermi_level_in_mid_gap_eV": -1.89, "growth_for_these_energies": {"favours_the_defect": "most", "chemical_potentials_from_elements_at_0_K_eV": {"Zn": -0.47}, "in_equilibrium_with": ["the phases into which the crystal would decompose, in its place", "elemental Sn", "solid SnO₂ from the Materials Project", "solid ZnO from the Materials Project"]}, "opposite_growth": {"chemical_potentials_from_elements_at_0_K_eV": {"Zn": -2.17}, "in_equilibrium_with": ["the phases into which the crystal would decompose, in its place", "O₂ gas at 1000 K and 1 bar", "solid ZnO from the Materials Project"], "adds_to_formation_energy_eV": 1.7}}, "structure": {"cell": {"a": 3.937, "b": 10.326, "c": 10.28}, "sites": [["Zn", "4c", 0, 0.1823, 0.25], ["Sn", "8f", 0, 0.1368, 0.567], ["O", "4c", 0, 0.7752, 0.25], ["O", "8f", 0, 0.0513, 0.1135], ["O", "8f", 0, 0.3076, 0.06]], "relaxed_in": "r²SCAN", "starting_structure": "a calculated one from the Alexandria database"}, "ground_state": {"method": "r²SCAN", "program": "our DFT code", "energy_above_hull_meV_per_atom": 85, "magnetic_order": "none"}, "notes_on_the_results": {"notes": ["Aligned by the mean electrostatic potential, HSE06's valence-band top lies 0.87 eV below r²SCAN's, and its conduction-band bottom 0.25 eV above r²SCAN's, whose gap is 1.62 eV with the supercell's settings. These values leave out spin–orbit coupling, which hardly changes the ground state's gap. Unless it is said below, a deep level stays put while those edges move, so its depth changes by that edge's shift.", "The formation energies and levels are from single points in our DFT code with r²SCAN, at the same k-point, on the structures that VASP relaxed: the perfect cell's and the defect's at a charge of +2. The elements' energies are our DFT code's too, as the chemical potentials are. The structures, the spins, the orbitals that decide which states count and the band masses are VASP's. So are r²SCAN's own gap and band edges above.", "The level (+2/+1) is shallow: no deeper state of its electron was found by a search that began in PBEsol, and a hydrogen-like model with a calculated band mass of 0.25 free-electron masses binds it by roughly 0.087 eV. The level (+1/0) is shallow: no deeper state of its electron was found by a search that began in PBEsol, and a hydrogen-like model with a calculated band mass of 0.25 free-electron masses binds it by roughly 0.022 eV.", "At a charge of +2, it has 5 O at 2.09 to 2.14 Å.", "These energies put the crystal 85 meV per atom above its competing phases of other formulas, so it is taken as level with them, which narrows the chemical potentials' range or fixes them. From its element at 0 K, whatever else that would form, it costs 0.47 eV less.", "No run was made at a negative charge, since the search stops where PBEsol shows no level of the defect's own for more electrons, so such a state isn't ruled out.", "O₂ is taken as no richer than at 1000 K and 1 bar, and all else is at 0 K. With the Fermi level less than 2.32 eV above the valence-band top its energy is below zero, so it would form until it had pushed the Fermi level back. No growth is in equilibrium with so unstable a crystal. Its own atoms' chemical potentials are on average 0.09 eV higher than those that are used, and one element's may be many times that, which would shift the formation energies, but not the levels."]}, "run_times": {"this_property": ["Our DFT code, r²SCAN single point, 3 runs: from 11 s (16 atoms, 48 k-points) to 32 s (80 atoms, 1 k-point) on 4 vCPUs (Intel Xeon), summing to 68 s.", "Our DFT code, HSE06 single point with band energies (16 atoms, 81 k-points, bands at 3 k-points): 83 s on 16 vCPUs (Intel Xeon).", "Our DFT code, r²SCAN single point with band energies (16 atoms, 96 k-points, bands at 4 k-points): 12 s on 4 vCPUs (Intel Xeon 6975P-C).", "Our DFT code, r²SCAN DFPT Γ-point phonons, permittivity and Born charges with their ground state (16 atoms, 80 k-points, further k-points of its own for the field's response): 6.0 min on 4 vCPUs (Intel Xeon Platinum 8488C).", "pydefect, finite-size charge corrections, 5 runs: 2 to 4 s each on 4 vCPUs (AMD EPYC), summing to 15 s.", "Its runs, timed or not, include those on the perfect crystal, and any on an element, but not those behind its hull of competing phases."]}}